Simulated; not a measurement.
{"formula": "Mg2RhZn", "space_group": "Cmcm", "property": "surface energy and work function", "of": {"face": "(1 1 0)", "termination": "half a plane of Zn, with Mg at 0.86 Å beneath it as cut"}, "method": {"name": "r²SCAN on a slab", "program": "dft", "known_error": "In our r²SCAN tests, work functions were 0.2 eV too low on average and up to 0.7 (37 faces of 16 crystals), and five elements' mean surface energies within 21% of measurement; compounds' are untested."}, "notes": ["The surface stress is rough: in our test on one face of a metal, it went from 0.8 to 1.9 N/m with the mesh and the thickness.", "The cut leaves half of one plane on each side, and a face that ends in a whole plane can have very different values.", "The cut breaks 31.3 Mg–Zn (3.01 to 3.03 Å), 7.8 Mg–Mg (2.98 Å), 7.8 Mg–Rh (2.80 Å) and 7.8 Rh–Zn (2.50 Å) bonds per nm², for the two new faces together.", "The slab is bare and stoichiometric. A learned potential (PET-OMat) chose its cut and starting positions, from which r²SCAN relaxed it. A reconstruction may have been missed, and no other thickness was tried."], "structure": {"cell": {"a": 8.041, "b": 6.764, "c": 4.872}, "sites": [["Mg", "8g", 0.1827, 0.3477, 0.25], ["Rh", "4c", 0, 0.6769, 0.25], ["Zn", "4a", 0, 0, 0]], "relaxed_in": "r²SCAN", "starting_structure": "a calculated one from the Open Quantum Materials Database", "slab": {"atoms": 48, "thickness_A": 15.5, "surface_cell": {"a": 4.87, "b": 10.51, "gamma": 90.0}}}, "values": {"surface_energy_J_per_m2": 1.37, "work_function_eV": 3.85, "tensile_surface_stress_averaged_over_directions_N_per_m": 1.1, "outer_atoms_move_out_from_slab_middle_A": {"Zn": -0.17}}, "ground_state": {"method": "r²SCAN", "program": "dft", "energy_above_hull_meV_per_atom": 0, "magnetic_order": "none"}, "notes_on_the_results": {"notes": ["Another cut of this face gives 1.38 J/m², as the mean of its two sides."]}, "run_times": {"this_property": ["The learned potential PET-OMat, first guess at the structure, which DFT may not use (8 atoms): 7 s on 4 vCPUs (Intel Xeon).", "The learned potential PET-OMat, screening and relaxations of candidate slabs, 3 runs (at most 112 atoms): from 44 s (1 face) to 2.8 min (14 faces) on 16 vCPUs, summing to 5.1 min.", "r²SCAN relaxation in a fixed cell, 5 runs (cell with vacuum): from 20 s (24 atoms, 49 k-points, 4 steps) to 2.5 min (48 atoms, 32 k-points, 4 steps) on 16 vCPUs, summing to 5.0 min.", "r²SCAN single point, 10 runs: from 14 s (24 atoms, 96 k-points, cell with vacuum) to 76 s (48 atoms, 72 k-points, cell with vacuum) on 16 vCPUs, summing to 5.6 min.", "Together these used 4.2 vCPU-hours.", "These runs were for 5 cuts of its faces together."]}}